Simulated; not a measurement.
{"formula": "C16H14IN3O2", "space_group": "P1", "property": "band gap", "method": {"name": "HSE06, without phonons or spin–orbit coupling, but for the values that name the coupling", "program": "dft", "known_error": ""}, "notes": ["HSE06's band edges were sought on its k-mesh, at points where the ground state's bands lie at or near their edges, and where its own levels pointed to a narrower gap. So a place that symmetry doesn't fix is usually taken from those bands, and is only rough.", "The change that spin–orbit coupling makes to the gap is from HSE06 made self-consistent with it.", "Coordinates of k are in the reciprocal axes of the conventional cell."], "values": {"band_gap_eV": 3.95, "gap_type": "indirect, but nearly direct", "valence_top_at": "zone-boundary point k = (0, 0, 0.5)", "conduction_bottom_at": "zone-boundary point k = (0.5, −0.5, 0.5)", "least_direct_gap_eV": 3.98, "least_direct_gap_at": "near k = (−0.04, 0.14, 0.31)", "band_gap_with_spin_orbit_eV": 3.93, "least_direct_gap_with_spin_orbit_eV": 3.95}, "structure": {"cell": {"a": 3.988, "b": 7.234, "c": 12.838, "alpha": 95.1, "beta": 87.85, "gamma": 91.78}, "sites": [["C", "1a", 0, 0, 0], ["C", "1a", -0.0087, 0.0491, 0.8167], ["C", "1a", 0.1702, 0.1725, 0.018], ["C", "1a", 0.1596, 0.2192, 0.8348], ["C", "1a", 0.2501, 0.28, 0.9357], ["C", "1a", 0.3646, 0.1573, 0.2011], ["C", "1a", 0.4045, 0.2969, 0.2805], ["C", "1a", 0.4291, 0.4437, 0.4596], ["C", "1a", 0.5071, 0.2935, 0.3878], ["C", "1a", 0.5176, 0.4458, 0.5629], ["C", "1a", 0.6762, 0.1435, 0.4229], ["C", "1a", 0.6844, 0.2987, 0.5976], ["C", "1a", 0.7294, 0.7377, 0.0695], ["C", "1a", 0.7634, 0.1475, 0.5273], ["C", "1a", 0.9174, 0.8478, 0.3828], ["C", "1a", 0.9139, 0.9389, 0.8981], ["H", "1a", 0.1648, 0.8929, 0.4109], ["H", "1a", 0.2226, 0.3043, 0.7714], ["H", "1a", 0.2919, 0.5557, 0.4325], ["H", "1a", 0.385, 0.411, 0.952], ["H", "1a", 0.4054, 0.0111, 0.1963], ["H", "1a", 0.4917, 0.7639, 0.0346], ["H", "1a", 0.6822, 0.6914, 0.1469], ["H", "1a", 0.7534, 0.3002, 0.6784], ["H", "1a", 0.774, 0.7821, 0.4446], ["H", "1a", 0.7807, 0.8074, 0.8823], ["H", "1a", 0.8664, 0.6309, 0.0213], ["H", "1a", 0.8966, 0.0337, 0.5543], ["H", "1a", 0.9464, 0.7494, 0.3142], ["H", "1a", 0.9144, 0.0004, 0.7386], ["O", "1a", 0.7432, 1.0009, 0.3504], ["O", "1a", 0.9281, 0.9053, 0.0843], ["N", "1a", 0.2202, 0.4279, 0.1482], ["N", "1a", 0.2502, 0.2432, 0.1206], ["N", "1a", 0.3118, 0.4591, 0.2439], ["I", "1a", 0.3746, 0.6712, 0.6682]], "relaxed_in": "r²SCAN+rVV10", "starting_structure": "a measured one from the Crystallography Open Database"}, "ground_state": {"method": "r²SCAN+rVV10", "program": "dft", "energy_above_hull_meV_per_atom": 306, "band_gap_eV": 3.19, "band_gap_with_spin_orbit_eV": 3.17, "magnetic_order": "none"}, "notes_on_the_results": {"notes": ["The remaining notes are on the crystal's structure and ground state.", "Its volume ends 6% smaller than in the measured structure from which it began. The calculation leaves out thermal and zero-point expansion."]}, "run_times": {"this_property": ["HSE06 single point with band energies, 2 runs (36 atoms): 21 s (18 k-points, bands at 8 k-points) and 30 s (12 k-points, bands at 2 k-points) on 16 vCPUs.", "HSE06+SOC single point with band energies (36 atoms, 12 k-points, bands at 2 k-points): 1.9 min on 16 vCPUs (AMD EPYC).", "Together these used 44 vCPU-minutes."]}}